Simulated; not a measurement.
{"formula": "CaMnIn4S8", "space_group": "R3m", "property": "orbital make-up of the electronic states", "method": {"name": "r²SCAN, with Löwdin's projections of the states", "program": "our DFT code", "known_error": "In our tests on 61 crystals, our DFT code and VASP agreed within 0.05 eV on a centre and 1 point on a share nine times in ten, but another choice of orbitals often changes a share by 10 to 60% of itself, and typically moves a centre by 0.1 eV, or by 0.3 for an early metal's d and 0.7 for a metal's p."}, "notes": ["Our DFT code projects the states on free atoms' orbitals, made orthogonal by Löwdin's method, and our own script averages over energy, so counts and shares are approximate.", "A shell's centre is the mean energy of the middle 80% of its filled states, over all its element's atoms, and its marks are the means around their 10% and 90% points. Its count includes its share of the bonds, so a formally empty shell has one too.", "Energies are from the Fermi level, and states are counted down to −12 eV, or −17 for In 5s, In 5p and S 3p. A shell may have gaps between its marks, so its centre is a mean and needn't be a level. Weight in a distant band can pull a mark far out, and the centre too.", "Densities of states are of both spins, and are converged to about 5%, except beside narrow peaks and in dips. Those at the Fermi level are averaged over about 0.1 eV, so beside a steep edge they take in its tail.", "The rest of the states lies in shells that aren't named, such as most elements' outer s, or in no orbital, as between the atoms. Most metals' empty p shells aren't projected on, so their neighbours' counts and shares take in part of that weight.", "The empty d shell of Ca is projected on for the shares, and not for the counts.", "The d shell of Ca is wide enough to take in part of the neighbours' states, so its weight at the Fermi level can be too high.", "These states are calculated without spin–orbit coupling, which would split In 5p.", "The remaining notes are on the crystal's structure and ground state.", "r²SCAN can give a metal moments that are too large, or that the real one lacks, and can choose the wrong order."], "caution": "The crystal's structure or ground state is in some doubt; see the notes after the results.", "structure": {"cell": {"a": 7.788, "c": 18.86}, "sites": [["Ca", "3a", 0, 0, 0], ["Mn", "3a", 0, 0, 0.376], ["In", "3a", 0, 0, 0.7606], ["In", "9b", 0.162, 0.838, 0.2148], ["S", "3a", 0, 0, 0.1398], ["S", "3a", 0, 0, 0.624], ["S", "9b", 0.1531, 0.8469, 0.4657], ["S", "9b", 0.1852, 0.8148, 0.9602]], "relaxed_in": "r²SCAN", "starting_structure": "a calculated one from the Alexandria database"}, "values": {"filled_shells": {"Mn 3d": {"electrons_per_atom": 5.2, "centre_eV": -2.74, "lower_mark_eV": -4.1, "upper_mark_eV": -0.8}, "In 5s": {"electrons_per_atom": 0.9, "centre_eV": -6.74, "lower_mark_eV": -13.3, "upper_mark_eV": -4.4}, "In 5p": {"electrons_per_atom": 1.5, "centre_eV": null, "lower_mark_eV": null, "upper_mark_eV": -2.4}, "S 3p": {"electrons_per_atom": 4.8, "centre_eV": -2.89, "lower_mark_eV": -5.4, "upper_mark_eV": -1.4}}, "states_at_the_fermi_level_per_eV_per_atom": 0.007, "mean_states_per_eV_per_atom_in_ranges_from_the_fermi_level": {"−1.5 to 0 eV": 0.32, "−0.3 to 0 eV": 0.16, "0 to 0.3 eV": 0.003, "0 to 1.5 eV": 0.054}, "shares_at_the_fermi_level_percent": {"S 3p": 62, "Mn 3d": 31, "Ca 3d": 2, "In 5s": 1, "In 5p": 1, "the rest": 3}, "states_at_the_fermi_level_per_eV_per_atom_of_its_element": {"Ca 3d": 0.002, "Mn 3d": 0.032, "In 5s": 0.0, "In 5p": 0.0, "S 3p": 0.008}}, "ground_state": {"method": "r²SCAN", "program": "our DFT code", "energy_above_hull_meV_per_atom": 65, "magnetic_order": "antiferromagnetic"}, "notes_on_the_results": {"notes": ["Part of In 5p lies far down, among the s bands, which pull its lower mark down to −13.3 eV, and can pull its centre too, which comes out at −6.57 eV, so neither is given as a value.", "Within 1.5 eV of the Fermi level the density of states, per eV and atom and averaged over about 0.1 eV, is highest (1.49) at −1.45 eV. Unaveraged, it is under 0.002, as in a gap or a very light band, from about −1.12 to −0.68 eV.", "The remaining notes are on the crystal's structure and ground state.", "The ground state's bands, in r²SCAN, touch or overlap only slightly, and that functional can close a real gap."]}, "run_times": {"this_property": ["Our DFT code, r²SCAN single point with density of states, 2 runs (28 atoms, 100 k-points, 486-point k-mesh for the density of states, spin-polarised): 13 min each on 16 vCPUs (AMD EPYC).", "Of these, the runs added for the analysis of the shells (methods run: r²SCAN) used 3.6 vCPU-hours.", "Of these, the runs added for the analysis of the Fermi level (methods run: r²SCAN) used 3.6 vCPU-hours.", "A calculation may also rest on runs that weren't added for it."]}}